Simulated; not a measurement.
{"formula": "Ir2PdAl8", "space_group": "Immm", "property": "optical response and colour of a metal", "method": {"name": "r²SCAN", "program": "dft", "known_error": "In our tests on 21 metals, its reflectance near 633 nm missed the measured one by 4 percentage points in the median, but by 19 to 28 in copper, TiN and AuAl₂, and in an earlier test by 38 in VN."}, "notes": ["The spectrum is that of independent particles, without local fields or spin–orbit coupling. The free electrons' damping isn't calculated, but taken as 0.1 eV. The transitions between bands are smeared by 0.1 eV, and their lifetimes, which would smooth peaks and dips, are left out.", "A reflectance is a flat surface's at normal incidence, and the colour is that of its mirror reflection in daylight. They and ε are means over polarisations. The film is free-standing and has that mean ε, and the sunlight is AM1.5G. The sphere is far smaller than the wavelength, and a value for a range is a mean over photon energy.", "The lowest plasmon is taken as the first energy at which ε₁ rises through zero with an ε₂ under 2, or under 5 if that zero is sharp. The strongest peak of energy loss can lie far higher. Over 8 eV ε₁ often grazes zero, so the plasmon can be many eV wide, and another zero could have counted. Its energy hasn't been tested against measurement."], "values": {"unscreened_plasma_energy_of_free_electrons_eV": 4.16, "least_unscreened_plasma_energy_over_polarisations_eV": 3.65, "polarisation_of_plasmon_and_onset": "along a", "lowest_plasmon_eV": 18.29, "interband_onset_eV": null, "reflectance_percent": {"450 nm": 48, "550 nm": 54, "633 nm": 56, "650 nm": 56}, "permittivity_at_633_nm": {"ε1": 2.4, "ε2": 24}, "interband_ε2": {"0.5 eV": 33, "0.75 eV": 27, "1 eV": 23, "1.25 eV": 28, "1.5 eV": 27, "2 eV": 23, "3 eV": 18, "5 eV": 11}, "colour_CIELAB": {"L*": 79, "a*": 0, "b*": 5, "C*": 5}, "sunlight_absorbed_by_an_opaque_piece_percent": 44, "daylight_through_a_10_nm_film_percent": 21, "width_of_hyperbolic_range_eV": 0.0, "absorption_of_a_small_sphere_in_water_um2_per_um3": {"400 to 700 nm": 13, "700 to 1350 nm": 4.8}, "mean_interband_ε2_from_800_to_2500_nm": 27}, "structure": {"cell": {"a": 4.016, "b": 7.141, "c": 11.57}, "sites": [["Ir", "4i", 0, 0, 0.3105], ["Pd", "2a", 0, 0, 0], ["Al", "4h", 0, 0.1919, 0.5], ["Al", "4j", 0.5, 0, 0.1521], ["Al", "8l", 0, 0.2764, 0.1613]], "relaxed_in": "r²SCAN", "starting_structure": "a calculated one from the Alexandria database"}, "ground_state": {"method": "r²SCAN", "program": "dft", "energy_above_hull_meV_per_atom": 107, "magnetic_order": "none"}, "notes_on_the_results": {"notes": ["The free electrons' plasma energy is 4.16 eV (4.9 along a, 3.9 along b and 3.6 along c). The plasmon is given for light polarised along a, where the crystal conducts best. That polarisation's ε₁ first rises through zero at 1.37 eV, but with an ε₂ of 21 that is too damped to count as a plasmon. The lowest zero that is sharp, or has little loss, is the plasmon at 18.29 eV.", "For light polarised along a, the ε₂ of the transitions between bands is already over 1 at 0.3 eV, the lowest energy that is looked at, so no onset is given. A clear window, in which it stays under 1 just above the plasmon, is looked for only where the plasmon lies under 5 eV.", "At 633 nm, by axis, ε is 0.19 + 19i along a, 11 + 26i along b and −4.5 + 26i along c. Depending on the polarisation, it reflects 53% along a, 53% along b and 61% along c, a contrast of 9 points by the unrounded values.", "The absorption of a small sphere of it in water has no strong, clear peak between 0.5 and 5 eV, but rises to 46 μm² per μm³ by 5 eV. The sphere's plasmon needs ε₁ near −3.5 and a small ε₂.", "From 4.34 eV to 5.55 eV, ε₁ is negative for one polarisation and positive for another, and that is the widest of several such stretches. But to count as hyperbolic it has to be larger in size than ε₂ in both, and no such range is 0.05 eV wide. Within that stretch it comes nearest at 5.04 eV, where ε is 1.3 + 9.3i along a, −4.2 + 14i along b and −0.81 + 9.2i along c."]}, "run_times": {"this_property": ["r²SCAN single point with independent-particle optics (11 atoms, 432 k-points, 105 bands, k·p interpolation between the k-points): 2.4 min on 4 vCPUs (Intel Xeon)."]}}